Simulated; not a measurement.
{"series": "RuO(dmpd)* (dmpd is 2,4-dimethylpentadienyl, C7H11), on the clean faces of conductors", "what_changes": "the face", "about": "These values are gathered from the members' own records, and the series may have further members that aren't given here. A pair of members is compared in the methods that have both. The methods disagree on it if two put it in opposite orders, each by more than any stated margin, and it's otherwise too close to tell if one is within that margin. Signs are counted likewise. A percentage is null where the mean size is within the margin. Agreement between methods doesn't show that they're right.", "quantities": [{"quantity": "the energy of Ru(solid) + 7 CH4(g) + H2O(g) → RuO(dmpd)* + 9.5 H2(g), in eV", "methods_and_checks": ["Plane-wave PAW DFT. rev-vdW-DF2 made the structures and vibrations, from starts that learned potentials proposed, and r²SCAN+rVV10, optB88-vdW and RPBE are single points on those structures. optB88-vdW is close kin to rev-vdW-DF2, so their agreement shows little, and RPBE has no dispersion, so it binds large fragments too weakly. A star marks what is adsorbed. Each fragment is alone in its cell on a clean face, where a film that grows is crowded and rough. Energies are electronic, with no zero-point energy unless they say so. Against 9 binding energies of H, O and small molecules on Ru, Rh and Ir, derived from measurements, the mean absolute error was 0.33 eV (29% of the mean size) in rev-vdW-DF2, 0.49 (43%) in r²SCAN+rVV10, 0.33 (29%) in optB88-vdW and 0.29 (25%) in RPBE. In rev-vdW-DF2, all of them were too strong. RPBE's error is mostly that of NH₃ and two alkanes, which it binds too weakly or not at all. In rev-vdW-DF2, 7 differences between them of over 0.2 eV (0.61 on average) were 25% off, and 100% had the right sign. So rev-vdW-DF2 missed our pass mark (0.2 eV and 25%, with differences under 50% off and 85% right in sign). Trends between faces are barely tested. No measured case had a halogen, a precursor or a large ligand, or was on Mo or a compound. In all 26 whole reactions that were checked against tabulated enthalpies (of metal halides, carbonyls and RuO₄), all four methods put the way from the gaseous precursor to the film too far uphill, by a mean 1.6 to 1.9 eV a molecule (47% to 57% of the mean size). Their spread doesn't show this error, and how it's shared among the steps is unknown."], "members": [{"member": "Ru(0001)", "rev-vdW-DF2": 5.21, "r²SCAN+rVV10": 5.58, "optB88-vdW": 5.21, "RPBE": 8.45}, {"member": "Ru(10-11)", "rev-vdW-DF2": 4.39, "r²SCAN+rVV10": 4.79, "optB88-vdW": 4.31, "RPBE": 7.35}, {"member": "Ru(10-15)", "rev-vdW-DF2": 3.66, "r²SCAN+rVV10": 4.07, "optB88-vdW": 3.57, "RPBE": 6.58}], "agreement": {"margin": 0.05, "all methods but RPBE": {"on_each_member's_sign": {"agree": 3, "disagree": 0}, "on_each_pair's_order": {"agree": 3, "disagree": 0}}, "all methods": {"on_each_member's_sign": {"agree": 3, "disagree": 0}, "on_each_pair's_order": {"agree": 3, "disagree": 0}}, "r²SCAN+rVV10 against rev-vdW-DF2": {"on_each_member's_sign": {"agree": 3, "disagree": 0}, "on_each_pair's_order": {"agree": 3, "disagree": 0}, "mean_difference": 0.393, "mean_absolute_difference_as_percent_of_the_mean_size": 8.9, "mean_absolute_difference_in_changes_between_members_as_percent_of_their_mean_size": 2.6}, "optB88-vdW against rev-vdW-DF2": {"on_each_member's_sign": {"agree": 3, "disagree": 0}, "on_each_pair's_order": {"agree": 3, "disagree": 0}, "mean_difference": -0.0567, "mean_absolute_difference_as_percent_of_the_mean_size": 1.3, "mean_absolute_difference_in_changes_between_members_as_percent_of_their_mean_size": 5.8}, "RPBE against rev-vdW-DF2": {"on_each_member's_sign": {"agree": 3, "disagree": 0}, "on_each_pair's_order": {"agree": 3, "disagree": 0}, "mean_difference": 3.04, "mean_absolute_difference_as_percent_of_the_mean_size": 68.8, "mean_absolute_difference_in_changes_between_members_as_percent_of_their_mean_size": 20.6}}}]}